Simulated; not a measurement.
{"formula": "La2MnVS6", "space_group": "P2_1/c", "property": "Bader charges", "method": {"name": "r²SCAN, with Bader's analysis of the density", "program": "our DFT code", "known_error": "In our tests on over 100 crystals, our DFT code's and VASP's mean charges of an element differed by 0.01 e in the median, and by about 0.3 e at most, in perchlorates, where our DFT code's match a calculation with all the electrons."}, "notes": ["Sites are numbered by element in the order of the structure's list, and are given only where an element's atoms differ by 0.05 e or more.", "A Bader charge is not an oxidation state: in a salt it's usually smaller, and in an alloy it also counts how the atoms share the space.", "Our own script averages the atoms' charges, and gives any maximum of the density on a bond between two like atoms of a non-metal or metalloid to those atoms.", "Electrons between the atoms, as in an electride, count as an atom's unless the density has a maximum there.", "The remaining notes are on the crystal's structure and ground state.", "r²SCAN can give a metal moments that are too large, or that the real one lacks, and can choose the wrong order."], "caution": "The crystal's structure or ground state is in some doubt; see the notes after the results.", "structure": {"cell": {"a": 6.416, "b": 7.18, "c": 11.149, "beta": 124.96}, "sites": [["La", "4e", 0.2862, 0.0975, 0.7494], ["Mn", "2a", 0, 0, 0], ["V", "2d", 0.5, 0, 0.5], ["S", "4e", 0.1457, 0.0209, 0.249], ["S", "4e", 0.2393, 0.6837, 0.049], ["S", "4e", 0.3641, 0.191, 0.0467]], "relaxed_in": "r²SCAN", "starting_structure": "a calculated one from the Alexandria database"}, "values": {"mean_charges_e": {"La": 1.95, "Mn": 1.33, "V": 1.57, "S": -1.13}, "charges_of_unlike_sites_e": {"S1": -1.09, "S2": -1.17, "S3": -1.14}, "mean_basin_volumes_Å3": {"La": 20.1, "Mn": 10.4, "V": 9.8, "S": 25.0}}, "ground_state": {"method": "r²SCAN", "program": "our DFT code", "energy_above_hull_meV_per_atom": 22, "magnetic_order": "ferromagnetic"}, "notes_on_the_results": {"notes": ["The remaining notes are on the crystal's structure and ground state.", "The ground state's bands, in r²SCAN, touch or overlap only slightly, and that functional can close a real gap."]}, "run_times": {"this_property": ["Our DFT code, r²SCAN single point with Bader charges (20 atoms, 256 k-points, spin-polarised): 2.0 min on 16 vCPUs (AMD EPYC)."]}}